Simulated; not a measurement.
{"formula": "YbPd2Al3", "space_group": "P6/mmm", "property": "a calculation that gave no result", "of": {"calculation": "a metal's optical spectrum", "settings": {"wavelength": 633, "thickness": 10, "windows": true}}, "method": {"name": "a metal's optical spectrum, for the crystal as relaxed in r²SCAN", "program": "dft"}, "notes": ["The remaining notes are on the crystal's structure and ground state.", "r²SCAN binds trivalent Yb too weakly, by about 0.6 eV for each Yb atom beyond its usual error, and divalent YbCl₂ by 0.4, in our tests against measurement. It also puts Yb's filled 4f levels too high, which narrows the gap of a compound of divalent Yb or closes it."], "caution": "The crystal's structure or ground state is in some doubt; see the notes after the results.", "structure": {"cell": {"a": 9.295, "c": 4.237}, "sites": [["Yb", "1a", 0, 0, 0], ["Yb", "2d", "1/3", "2/3", 0.5], ["Pd", "6l", 0.184, 0.368, 0], ["Al", "3f", 0.5, 0, 0], ["Al", "6k", 0.3042, 0, 0.5]], "relaxed_in": "r²SCAN", "starting_structure": "a measured one from the Crystallography Open Database"}, "ground_state": {"method": "r²SCAN", "program": "dft", "energy_above_hull_meV_per_atom": 0, "magnetic_order": "antiferromagnetic", "kind_of_order_is_decided_in_this_method": false}, "notes_on_the_results": {"notes": ["The electrons did not reach self-consistency.", "The remaining notes are on the crystal's structure and ground state.", "The magnetic order is undecided, since the lowest states are too close to rank with confidence. DFT often gives a metal weak moments that the real one lacks, so this one's may not be real.", "Spin–orbit coupling takes the ground state's density of states at the Fermi level from 1.04 to 1.70 per eV per atom. So large a change may come from a sharp peak, and is then unreliable.", "Spin–orbit coupling takes the ground state's largest spin moment from 0.29 to 0.20 μB."]}, "run_times": {"this_calculation": ["r²SCAN single point with independent-particle optics, with its SCF unconverged, 2 runs (36 atoms, 216 k-points, 275 empty bands, spin-polarised): 24 to 52 min each on 16 vCPUs (AMD EPYC).", "r²SCAN single point with independent-particle optics, with its SCF unconverged (36 atoms, 216 k-points, 275 empty bands, spin-polarised): 1.8 h on 32 vCPUs (Intel Xeon).", "Together these used 77 vCPU-hours."]}}